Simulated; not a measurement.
{"formula": "HfZrTiNi2Pd2As4", "space_group": "Pm", "property": "band gap", "method": {"name": "HSE06, without phonons or spin–orbit coupling, but for the values that name the coupling", "program": "dft", "known_error": "In our tests HSE06 closed several narrow gaps, of up to 0.3 eV, and an optical one of 0.75 eV. A zero can also be false where the real crystal has a lower symmetry."}, "values": {"band_gap_eV": 0.0, "band_gap_with_spin_orbit_eV": 0.0}, "structure": {"cell": {"a": 6.441, "b": 3.826, "c": 7.366, "beta": 90.76}, "sites": [["Hf", "1a", 0, 0, 0], ["Zr", "1b", 0.0753, 0.5, 0.6112], ["Ti", "1a", 0.5111, 0, 0.1249], ["Ni", "1a", 0.9139, 0, 0.3582], ["Ni", "1b", 0.1556, 0.5, 0.2477], ["Pd", "1a", 0.3957, 0, 0.7342], ["Pd", "1b", 0.6942, 0.5, 0.871], ["As", "1a", 0.2976, 0, 0.4048], ["As", "1a", 0.7852, 0, 0.6614], ["As", "1b", 0.2932, 0.5, 0.9499], ["As", "1b", 0.7758, 0.5, 0.2144]], "relaxed_in": "r²SCAN", "starting_structure": "a calculated one from the Open Quantum Materials Database"}, "ground_state": {"method": "r²SCAN", "program": "dft", "energy_above_hull_meV_per_atom": 9, "band_gap_eV": 0.0, "band_gap_with_spin_orbit_eV": 0.0, "magnetic_order": "none"}, "notes_on_the_results": {"notes": ["The valence and conduction bands overlap, by at least 0.33 eV.", "When HSE06 is made self-consistent with spin–orbit coupling, any gap is still under 0.05 eV."]}, "run_times": {"this_property": ["HSE06 single point with band energies (11 atoms, 105 k-points, bands at 16 k-points): 9.3 min on 16 vCPUs (AMD EPYC).", "HSE06+SOC single point with band energies (11 atoms, 105 k-points, bands at 4 k-points): 20 min on 32 vCPUs (AMD EPYC).", "Together these used 13 vCPU-hours."]}}